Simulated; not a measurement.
{"formula": "Sr3Cu2Ga4", "space_group": "C2/m", "property": "magnetic ground state among collinear orders", "method": {"name": "r²SCAN", "program": "dft", "known_error": "On metals with no moment on V to Ni or in an f shell in our tests, it told rightly whether a magnet has a net moment or is an antiferromagnet in 4 of 7, gave moments to 7 of 18 that have no magnetic order, and made weak magnets' moments several times too large. Its competing phases and elements may have used any of our builds. Put on one zero, their energies agreed within 0.13 meV per atom in nine of ten, but about one magnetic run in fifty ended in another state."}, "notes": ["The moments are spins alone, and a site's is that within a sphere whose radius is about 0.4 of its atom's shortest bond.", "A label such as Ga1 counts that element's sites, in the structure's order."], "caution": "Some of these results are doubtful; see the notes after them.", "structure": {"cell": {"a": 11.779, "b": 4.293, "c": 8.832, "beta": 99.16}, "sites": [["Sr", "2a", 0, 0, 0], ["Sr", "4i", 0.3307, 0, 0.3341], ["Cu", "4i", 0.3888, 0, 0.7225], ["Ga", "4i", 0.0557, 0, 0.3875], ["Ga", "4i", 0.2787, 0, 0.9413]], "relaxed_in": "r²SCAN", "starting_structure": "a calculated one from the Alexandria database"}, "values": {"magnetic_order": "antiferromagnetic", "kind_of_order_is_decided_in_this_method": true, "net_moment_μB_per_formula_unit": 0.0, "site_moments_μB": {"Ga1": [0.04, -0.04], "Ga2": [0.06, -0.06]}, "list_of_orders": [{"order": "the ground state's order", "energy_meV_per_magnetic_atom": -5.6}, {"order": "no moments", "energy_meV_per_magnetic_atom": 0}]}, "ground_state": {"method": "r²SCAN", "program": "dft", "energy_above_hull_meV_per_atom": 51}, "notes_on_the_results": {"notes": ["By their coarse meshes of k-points, the list's energies can be several meV off.", "Spins are opposed in all of the Ga2–Ga2 pairs at 2.52 Å and in all of the Ga1–Ga1 pairs at 2.55 Å. The spins form alternating (001) layers, 1.0 to 2.9 Å apart. Only some starts reach its moments, and DFT often gives such a metal moments that the real one lacks, so this one's may not be real.", "This is the lowest state found from seven collinear starts. The list's distances and energies, per Ga, are from rougher runs with fewer k-points, on the structure to which parallel spins first relaxed. With the two compared states relaxed and with the full k-points, this state lies 4.1 meV per Ga below the state without moments."]}}